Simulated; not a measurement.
{"film": "amorphous In–Ga oxide (In:Ga = 3:1)", "defect": "an oxygen vacancy", "method": "Plane-wave PAW DFT in VASP 6.6.1, with the potentials In_d, Ga_d_GW, Zn, O and H, at 450 eV, in a periodic amorphous cell of about 72 metal atoms, made self-consistent at the one k-point (¼, ¼, ¼). Each run begins with a rough one in PBEsol, which in a charged cell gives a BRMIX warning, as it starts from neutral atoms. Every run is a single point at a structure that r²SCAN relaxed in our DFT code, in a cell that a learned potential had quenched. A defect's structure is a minimum from a search about one site. It needn't be the lowest there, nor its charge the stable one. The cell has one defect for about 100 O, and a uniform background cancels any charge. Its O are matched to the perfect film's by the least movement, which also names any vacant site, and a distance from the defect is from the nearest of that site and its H. The O K edge is the absorption of X-rays by one O's 1s electron, in the dipole approximation, as the mean of three polarisations. The cell is made self-consistent, without spin, with a whole 1s electron or half of one taken from that O and from the cell, in the meta-GGA r²SCAN or LAK. With that density held, the empty levels are found at four special k-points. A line's energy is its level, plus the cost in total energy of the whole hole in the same functional, plus one constant for each method, which puts crystalline ZnO's highest peak at 537.6 eV, the median of seven published spectra, which span 1.1 eV. Lines are Gaussians, 1 eV wide at half height, and there are no vibrations or excitations of a second electron. Everything is for 528 to 548 eV. The edge is where the cross-section first reaches 0.25 Mb, the mean energy is weighted by it, and a peak is a maximum that stands out by 3% of the highest. An initial-state shift is the depth of r²SCAN's 1s level with no hole, less the mean in the perfect cell. For that, the levels of the half of the atoms that lie furthest from the defect are aligned with the perfect cell's. The O is the hydroxyl's, or at a vacancy the one within 4 Å whose level the vacancy changes most, up or down. It's compared with the O at the same site of the perfect film. A film's spectrum would be the mean over all its O. The initial-state shifts aren't corrected for the charged defect's periodic images or background. In, Ga and Zn count as bonded to O within 2.65, 2.35 and 2.5 Å, and to H within 2.45, 2.2 and 2.25, and H to O within 1.3.", "film's_making": "The film is modelled by 8 cubic, periodic and stoichiometric cells of 180 atoms, with no surface and no hydrogen of their own. A learned potential cooled each from a melt, at 10 K/ps from 1,900 to 700 K, at no pressure. r²SCAN relaxed the cells to zero pressure, though a cube keeps a shear stress of about 1 GPa, and aged them: it put a vacancy (neutral, and +2) or a proton at each O, or a hydride beside each metal atom, relaxed, undid that and relaxed again, and kept any form that was over 0.04 eV lower with no O–O or metal–metal bond. A wider search can still find lower ones. A sputtered or ALD film isn't made so, and its structure may differ.", "known_errors": "At three sites in r²SCAN with a whole hole, a 3×3×3 mesh in place of the four k-points changed the cross-section by 1% on average, and moved the edge and peaks by at most 0.1 eV, though a faint peak can come or go. No larger cell was tried, and no second code has repeated a spectrum.", "lab_check": "Six measured peaks of crystalline β-Ga₂O₃, In₂O₃ and Mg(OH)₂ were compared with our nearest ones. On the scale that we had fixed beforehand, from the highest peaks of ZnO and MgO, r²SCAN's with a whole hole were 1.0 eV off on average, or 30% of the peaks' spacing, which misses our bar of 15%. That matched different peaks of MgO, so after seeing the spectra we set the scale here on ZnO alone. On it the miss is 0.5 eV (15%) with a whole hole in either functional, which is no fresh test. Half a hole does as well on the oxides, but gives no separate first peak in the hydroxide. The heights weren't checked, and we found no measured spectrum of a film like these or of a defect.", "series": "O K edges: oxygen vacancies in amorphous In–Ga oxide (In:Ga = 3:1)", "cell": {"name": "cell 8, site 112", "atoms_with_no_defect": "In54 Ga18 O108", "side_Å": 13.25, "film's_density_g/cm³": 6.51}, "charge": "+2", "metals_about_the_vacant_site_in_the_perfect_film": "In3Ga", "atoms_within_4_Å_of_the_defect_or_described_below,_by_their_numbers_in_this_cell,_xyz_in_Å": "the vacant site: 0.00 0.00 0.00; In 48: 0.28 2.03 -0.54; O 136: -1.29 1.52 0.81; In 49: -1.27 -0.49 1.73; O 172: 1.92 -1.32 -0.24; O 126: -1.21 -2.00 0.23; O 95: 2.01 1.49 0.33; In 32: 0.25 -2.23 -1.22; O 114: 0.78 -0.51 2.43; Ga 61: 2.26 -0.27 1.28; O 168: -0.50 1.68 -2.38; O 140: -0.47 -1.37 -2.94; O 147: -3.31 -0.50 1.22; In 47: -3.37 1.28 -0.07; O 106: -3.23 -0.13 -1.60; In 15: -1.85 0.23 -3.12; O 117: 2.30 -0.25 -3.09; O 77: -1.36 0.62 3.58; In 39: -0.96 2.62 2.78; O 115: -1.37 -2.30 2.91", "about_this_form": ["A wider search in r²SCAN has since found a lower form at this site and charge."], "O": "atom 136", "is": "the most changed O within 4 Å", "neighbours_(and_how_many_O_each_metal_has)": "In at 2.14 Å (4 O), In at 2.21 Å (6 O), In at 2.27 Å (5 O), In at 2.27 Å (6 O)", "from_the_defect_Å": 2.16, "in_the_perfect_film": "Ga at 2.10 Å (5 O), In at 2.20 Å (5 O), In at 2.21 Å (5 O), In at 2.21 Å (6 O)", "moved_from_there_Å": 0.76, "initial-state_shift_in_r²SCAN_eV": 0.74, "of_which_the_change_from_the_perfect_film_eV": 0.58, "absorption_in_the_perfect_film": {"cross-section_in_Mb_at_every_0.5_eV_from_528_eV": {"r²SCAN, whole hole": "0.00 0.00 0.00 0.00 0.00 0.01 0.03 0.09 0.23 0.49 0.86 1.26 1.32 1.02 0.76 0.68 0.72 0.76 0.67 0.55 0.60 0.68 0.71 0.72 0.63 0.48 0.37 0.32 0.31 0.30 0.29 0.28 0.28 0.30 0.30 0.31 0.33 0.35 0.38 0.43 0.47", "r²SCAN, half a hole": "0.00 0.00 0.00 0.00 0.01 0.03 0.07 0.15 0.27 0.45 0.79 1.20 1.31 1.13 0.91 0.79 0.91 1.00 0.84 0.74 0.77 0.81 0.89 0.93 0.81 0.61 0.47 0.42 0.41 0.40 0.37 0.35 0.34 0.34 0.34 0.35 0.35 0.38 0.43 0.47 0.51", "LAK, whole hole": "0.00 0.00 0.00 0.00 0.00 0.01 0.03 0.10 0.24 0.49 0.85 1.22 1.28 1.02 0.79 0.71 0.71 0.71 0.60 0.50 0.55 0.63 0.66 0.68 0.61 0.48 0.37 0.31 0.30 0.29 0.29 0.29 0.29 0.30 0.30 0.30 0.33 0.35 0.39 0.43 0.47"}, "peaks_in_eV_(and_Mb)": {"r²SCAN, whole hole": "533.8 (1.35), 536.4 (0.76), 539.4 (0.72)", "r²SCAN, half a hole": "533.9 (1.33), 536.4 (1.00), 539.4 (0.93)", "LAK, whole hole": "533.8 (1.31), 539.4 (0.68)"}, "edge_eV": {"r²SCAN, whole hole": 532.04, "r²SCAN, half a hole": 531.93, "LAK, whole hole": 532.03}, "mean_energy_eV": {"r²SCAN, whole hole": 538.26, "r²SCAN, half a hole": 538.4, "LAK, whole hole": 538.29}}, "absorption_with_the_defect": {"cross-section_in_Mb_at_every_0.5_eV_from_528_eV": {"r²SCAN, whole hole": "0.00 0.00 0.00 0.00 0.00 0.01 0.03 0.11 0.31 0.71 1.08 1.24 1.19 0.92 0.73 0.72 0.74 0.83 0.91 0.78 0.58 0.54 0.53 0.51 0.46 0.39 0.34 0.31 0.28 0.25 0.26 0.23 0.21 0.21 0.22 0.24 0.27 0.29 0.34 0.40 0.43", "r²SCAN, half a hole": "0.00 0.00 0.00 0.00 0.01 0.02 0.07 0.18 0.38 0.67 0.96 1.22 1.28 1.05 0.87 0.82 0.91 1.11 1.18 0.97 0.84 0.79 0.74 0.67 0.57 0.50 0.46 0.40 0.35 0.34 0.29 0.24 0.24 0.24 0.26 0.28 0.30 0.34 0.38 0.42 0.43", "LAK, whole hole": "0.00 0.00 0.00 0.00 0.00 0.01 0.04 0.12 0.34 0.74 1.07 1.18 1.13 0.91 0.78 0.75 0.72 0.78 0.84 0.73 0.55 0.50 0.50 0.48 0.44 0.38 0.33 0.31 0.28 0.26 0.26 0.23 0.21 0.21 0.22 0.24 0.27 0.30 0.34 0.40 0.43"}, "peaks_in_eV_(and_Mb)": {"r²SCAN, whole hole": "533.6 (1.25), 537.0 (0.91)", "r²SCAN, half a hole": "533.8 (1.30), 536.8 (1.19)", "LAK, whole hole": "533.6 (1.18), 537.0 (0.84)"}, "edge_eV": {"r²SCAN, whole hole": 531.89, "r²SCAN, half a hole": 531.72, "LAK, whole hole": 531.84}, "mean_energy_eV": {"r²SCAN, whole hole": 537.79, "r²SCAN, half a hole": 537.91, "LAK, whole hole": 537.79}}, "change_from_the_perfect_film_eV": {"edge": {"r²SCAN, whole hole": -0.15, "r²SCAN, half a hole": -0.22, "LAK, whole hole": -0.19}, "mean energy": {"r²SCAN, whole hole": -0.48, "r²SCAN, half a hole": -0.49, "LAK, whole hole": -0.5}}, "run_times": ["r²SCAN ground state, with core levels and field gradients, in VASP, 2 runs (179 to 180 atoms): 496 to 668 s each on 16 vCPUs (AMD EPYC).", "r²SCAN single point with a core hole, and its absorption at that density, in VASP, 2 runs (179 to 180 atoms): 2,424 to 3,235 s each on 16 vCPUs (AMD EPYC, Intel Xeon).", "r²SCAN single point with half a core hole, and its absorption at that density, in VASP, 2 runs (179 to 180 atoms): 2,650 to 2,688 s each on 16 vCPUs (Intel Xeon).", "LAK single point with a core hole, and its absorption at that density, in VASP, 2 runs (179 to 180 atoms): 2,704 to 2,725 s each on 16 vCPUs (AMD EPYC, Intel Xeon).", "LAK ground state, with core levels and field gradients, in VASP, 2 runs (179 to 180 atoms): 745 to 901 s each on 16 vCPUs (AMD EPYC, Intel Xeon)."]}